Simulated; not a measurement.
{"formula": "Ca2Ga7Al", "space_group": "P-4m2", "property": "orbital make-up of the electronic states", "method": {"name": "r²SCAN, with Löwdin's projections of the states", "program": "our DFT code", "known_error": "In our tests on 61 crystals, our DFT code and VASP agreed within 0.05 eV on a centre and 1 point on a share nine times in ten, but another choice of orbitals often changes a share by 10 to 60% of itself, and typically moves a centre by 0.1 eV, or by 0.3 for an early metal's d and 0.7 for a metal's p."}, "notes": ["Our DFT code projects the states on free atoms' orbitals, made orthogonal by Löwdin's method, and our own script averages over energy, so counts and shares are approximate.", "A shell's centre is the mean energy of the middle 80% of its filled states, over all its element's atoms, and its marks are the means around their 10% and 90% points. Its count includes its share of the bonds, so a formally empty shell has one too.", "Energies are from the Fermi level, and states are counted down to −17 eV. A shell may have gaps between its marks, so its centre is a mean and needn't be a level. Weight in a distant band can pull a mark far out, and the centre too.", "Densities of states are of both spins, and are converged to about 5%, except beside narrow peaks and in dips. Those at the Fermi level are averaged over about 0.1 eV, so beside a steep edge they take in its tail.", "The rest of the states lies in shells that aren't named, such as most elements' outer s, or in no orbital, as between the atoms. Most metals' empty p shells aren't projected on, so their neighbours' counts and shares take in part of that weight.", "The empty d shell of Ca is projected on for the shares, and not for the counts.", "The d shell of Ca is wide enough to take in part of the neighbours' states, so its weight at the Fermi level can be too high."], "values": {"filled_shells": {"Ga 4s": {"electrons_per_atom": 1.1, "centre_eV": -7.02, "lower_mark_eV": -10.4, "upper_mark_eV": -2.4}, "Ga 4p": {"electrons_per_atom": 2.4, "centre_eV": -3.74, "lower_mark_eV": -8.5, "upper_mark_eV": -1.0}, "Al 3p": {"electrons_per_atom": 2.1, "centre_eV": -4.13, "lower_mark_eV": -9.1, "upper_mark_eV": -1.1}}, "states_at_the_fermi_level_per_eV_per_atom": 0.2, "mean_states_per_eV_per_atom_in_ranges_from_the_fermi_level": {"−1.5 to 0 eV": 0.27, "−0.3 to 0 eV": 0.2, "0 to 0.3 eV": 0.2, "0 to 1.5 eV": 0.37}, "shares_at_the_fermi_level_percent": {"Ga 4p": 54, "Ga 4s": 17, "Ca 3d": 14, "Al 3p": 7, "the rest": 9}, "states_at_the_fermi_level_per_eV_per_atom_of_its_element": {"Ca 3d": 0.14, "Ga 4s": 0.049, "Ga 4p": 0.16, "Al 3p": 0.13}}, "structure": {"cell": {"a": 4.306, "c": 10.691}, "sites": [["Ca", "2g", 0, 0.5, 0.2458], ["Ga", "1a", 0, 0, 0], ["Ga", "1b", 0.5, 0.5, 0], ["Ga", "1c", 0.5, 0.5, 0.5], ["Ga", "2g", 0, 0.5, 0.637], ["Ga", "2g", 0, 0.5, 0.8658], ["Al", "1d", 0, 0, 0.5]], "relaxed_in": "r²SCAN", "starting_structure": "a calculated one from the Alexandria database"}, "ground_state": {"method": "r²SCAN", "program": "our DFT code", "energy_above_hull_meV_per_atom": 6, "magnetic_order": "none"}, "notes_on_the_results": {"notes": ["Within 1.5 eV of the Fermi level the density of states, per eV and atom and averaged over about 0.1 eV, is highest (0.54) at +0.90 eV. Within 1.5 eV of the Fermi level it is lowest (0.17) at −0.05 eV."]}, "run_times": {"this_property": ["Our DFT code, r²SCAN single point with density of states, 2 runs (10 atoms, 256 k-points, 1,350-point k-mesh for the density of states): 24 to 25 s each on 16 vCPUs (AMD EPYC).", "Of these, the runs added for the analysis of the shells (methods run: r²SCAN) used 6.4 vCPU-minutes.", "Of these, the runs added for the analysis of the Fermi level (methods run: r²SCAN) used 6.7 vCPU-minutes.", "A calculation may also rest on runs that weren't added for it."]}}